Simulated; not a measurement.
{"formula": "CdZn2Te3", "space_group": "Cc", "property": "point defect", "of": {"defect": "Li on Cd's site"}, "method": {"name": "r²SCAN+rVV10 supercell at one k-point, searched from several starting structures in PBEsol, corrected for its size, and set against HSE06's band edges", "program": "VASP 6.6.1, with our DFT code for the band edges and the permittivity, and pydefect 0.10.1 for the correction", "known_error": "Twenty-four acceptors' levels were 0.26 eV from measured ones on average, and mostly too deep; formation energies were 0.5 eV off for Schottky and Frenkel pairs, nearly all in halides, and a like calculation of neutral oxygen vacancies was 0.8 eV off."}, "notes": ["Charges from +1 to −1 were calculated, in a supercell of 48 atoms whose images lie 11.6 Å apart. There, at one mean-value k-point, away from Γ, VASP relaxed eight defect structures with PBEsol, and then, with r²SCAN+rVV10, the best at each charge that the defect held. A relaxation stops, often at its first step in the second functional, once it is predicted to gain under 4 meV more in the first or 8 meV in the second, and that gain is counted. One that runs out of steps may have up to 50 meV left. The size correction (after Kumagai and Oba) uses a static permittivity of 10.4 to 10.5 by axis.", "Only the nearest neighbours are listed, so longer bonds may be left out.", "The remaining notes are on the crystal's structure and ground state.", "The gap in r²SCAN+rVV10 is typically 20 to 30% too narrow, by our tests.", "With spin–orbit coupling a gap in r²SCAN+rVV10 is usually too narrow, so it needn't be nearer the real one than the gap without."], "values": {"host_band_gap_eV": 2.01, "stable_charges": [0, -1], "transition_levels": [{"charges": "0/-1", "above_valence_band_eV": 0.06, "below_conduction_band_eV": 1.96, "kind": "shallow acceptor"}], "formation_energy_with_fermi_level_at_valence_band_top_eV": {"0": 0.89, "-1": 0.95}, "formation_energy_with_fermi_level_in_mid_gap_eV": -0.06, "growth_for_these_energies": {"favours_the_defect": "most", "chemical_potentials_from_elements_at_0_K_eV": {"Li": -1.77, "Cd": -1.03}, "in_equilibrium_with": ["the phases into which the crystal would decompose, in its place", "elemental Te", "solid CdTe from the Materials Project", "solid Li₂Te from the Materials Project"]}}, "structure": {"cell": {"a": 7.614, "b": 13.23, "c": 7.596, "beta": 109.18}, "sites": [["Cd", "4a", 0, 0.086, 0], ["Zn", "4a", 0.0006, 0.4169, 0.0019], ["Zn", "4a", 0.0008, 0.2542, 0.5026], ["Te", "4a", 0.1092, 0.4183, 0.3699], ["Te", "4a", 0.133, 0.2598, 0.8716], ["Te", "4a", 0.1357, 0.0927, 0.3904]], "relaxed_in": "r²SCAN+rVV10", "starting_structure": "a calculated one from the Alexandria database"}, "ground_state": {"method": "r²SCAN+rVV10", "program": "our DFT code", "energy_above_hull_meV_per_atom": 5, "magnetic_order": "none"}, "notes_on_the_results": {"notes": ["Aligned by the mean electrostatic potential, HSE06's valence-band top lies 0.25 eV below r²SCAN+rVV10's, and its conduction-band bottom 0.21 eV above r²SCAN+rVV10's, whose gap is 1.56 eV with the supercell's settings. These values leave out spin–orbit coupling, which narrows the ground state's gap by 0.27 eV. Unless it is said below, a deep level stays put while those edges move, so its depth changes by that edge's shift.", "The level (0/−1) is shallow: no deeper state of its hole was found by a search that began in PBEsol, and a hydrogen-like model with a calculated band mass of 0.45 free-electron masses binds it by roughly 0.056 eV.", "At a charge of −1, it has 4 Te at 2.71 Å, where Cd had 4 Te at 2.81 Å.", "These energies put the crystal 5 meV per atom above its competing phases of other formulas, which is within the functional's error, so it is taken as level with them, which narrows the chemical potentials' range or fixes them.", "With the Fermi level less than 1.06 eV below the conduction-band bottom its energy is below zero, so it would form until it had pushed the Fermi level back."]}, "run_times": {"this_property": ["Our DFT code, r²SCAN single point, 2 runs (12 atoms): 14 s (3×3×3 k-mesh) and 1.9 min (5×5×5 k-mesh) on 4 vCPUs.", "Our DFT code, r²SCAN single point with band energies (12 atoms, 3×3×3 k-mesh, bands at 72 k-points): 14 s on 16 vCPUs (AMD EPYC).", "Our DFT code, r²SCAN single point with band energies (12 atoms, 3×3×3 k-mesh, bands at 5 k-points): 17 s on 4 vCPUs (Intel Xeon Platinum 8488C).", "Our DFT code, HSE06 single point (12 atoms, 3×3×3 k-mesh): 80 s on 16 vCPUs (Intel Xeon).", "Our DFT code, r²SCAN single point with band energies (12 atoms, 4×4×4 k-mesh, bands at 4 k-points): 27 s on 4 vCPUs (Intel Xeon Platinum 8488C).", "Our DFT code, r²SCAN DFPT Γ-point phonons, permittivity and Born charges with their ground state (12 atoms, 36 k-points, 135-point k-mesh for the density and further k-points of its own for the field's response): 2.5 min on 16 vCPUs (AMD EPYC).", "pydefect, finite-size charge corrections, 7 runs: 2 s each on 4 vCPUs (AMD EPYC), summing to 14 s.", "Its runs, timed or not, include those on the perfect crystal, and any on an element, but not those behind its hull of competing phases."]}}